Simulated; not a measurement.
{"formula": "NdAgP4O12", "space_group": "P2_1/c", "property": "electric field gradients and quadrupole couplings", "method": {"name": "r²SCAN", "program": "our DFT code", "known_error": "In our tests on 74 crystals, 83 quadrupole couplings of various elements lay typically 10% from the measured ones, and within 25% four times in five, though small ones can be far off."}, "notes": ["The gradients are for atoms at rest. Vzz is the tensor's principal value of largest size. A coupling is the size of eQVzz/h, for the isotope's tabulated quadrupole moment Q (Stone, IAEA, INDC(NDS)-0833, 2021). A site's number counts its element's sites in the structure's order.", "Any hyperfine field from the 4f moments of Nd is left out.", "The remaining notes are on the crystal's structure and ground state.", "Nd is calculated as trivalent, with its 4f electrons held in the core, so their moment and levels are left out. Its PAW file is pslibrary's, regenerated with an added f projector that was set by agreement with VASP.", "r²SCAN puts Cu's and Ag's filled d levels too high, so such a compound's gap is typically 0.8 to 1.5 eV too narrow, and can close."], "values": {"sites": {"Ag": {"Vzz_1e21_V_per_m2": 4.21, "asymmetry": 0.38}, "Nd": {"Vzz_1e21_V_per_m2": null}, "P1": {"Vzz_1e21_V_per_m2": -6.91, "asymmetry": 0.48}, "P2": {"Vzz_1e21_V_per_m2": -6.91, "asymmetry": 0.7}, "P3": {"Vzz_1e21_V_per_m2": -7.12, "asymmetry": 0.62}, "P4": {"Vzz_1e21_V_per_m2": -6.98, "asymmetry": 0.58}, "O1": {"Vzz_1e21_V_per_m2": 14.0, "asymmetry": 0.36, "Vzz_axis": "at 21° to its shortest bond (to P)", "isotope": "17O", "quadrupole_coupling_size_MHz": 8.69, "highest_NQR_line_MHz": 2.54}, "O2": {"Vzz_1e21_V_per_m2": 13.7, "asymmetry": 0.32, "Vzz_axis": "at 22° to its shortest bond (to P)", "isotope": "17O", "quadrupole_coupling_size_MHz": 8.51, "highest_NQR_line_MHz": 2.5}, "O3": {"Vzz_1e21_V_per_m2": 8.44, "asymmetry": 0.33, "Vzz_axis": "towards a neighbouring P", "isotope": "17O", "quadrupole_coupling_size_MHz": 5.22, "highest_NQR_line_MHz": 1.53}, "O4": {"Vzz_1e21_V_per_m2": 8.34, "asymmetry": 0.2, "Vzz_axis": "towards a neighbouring P", "isotope": "17O", "quadrupole_coupling_size_MHz": 5.16, "highest_NQR_line_MHz": 1.54}, "O5": {"Vzz_1e21_V_per_m2": 8.54, "asymmetry": 0.29, "Vzz_axis": "towards a neighbouring P", "isotope": "17O", "quadrupole_coupling_size_MHz": 5.29, "highest_NQR_line_MHz": 1.56}, "O6": {"Vzz_1e21_V_per_m2": 8.42, "asymmetry": 0.15, "Vzz_axis": "towards a neighbouring P", "isotope": "17O", "quadrupole_coupling_size_MHz": 5.21, "highest_NQR_line_MHz": 1.56}, "O7": {"Vzz_1e21_V_per_m2": 13.4, "asymmetry": 0.37, "Vzz_axis": "at 23° to its shortest bond (to P)", "isotope": "17O", "quadrupole_coupling_size_MHz": 8.32, "highest_NQR_line_MHz": 2.43}, "O8": {"Vzz_1e21_V_per_m2": 8.61, "asymmetry": 0.31, "Vzz_axis": "towards a neighbouring P", "isotope": "17O", "quadrupole_coupling_size_MHz": 5.33, "highest_NQR_line_MHz": 1.57}, "O9": {"Vzz_1e21_V_per_m2": 8.63, "asymmetry": 0.32, "Vzz_axis": "towards a neighbouring P", "isotope": "17O", "quadrupole_coupling_size_MHz": 5.34, "highest_NQR_line_MHz": 1.57}, "O10": {"Vzz_1e21_V_per_m2": 13.5, "asymmetry": 0.36, "Vzz_axis": "at 25° to its shortest bond (to P)", "isotope": "17O", "quadrupole_coupling_size_MHz": 8.35, "highest_NQR_line_MHz": 2.45}, "O11": {"Vzz_1e21_V_per_m2": 8.47, "asymmetry": 0.04, "Vzz_axis": "towards a neighbouring P", "isotope": "17O", "quadrupole_coupling_size_MHz": 5.24, "highest_NQR_line_MHz": 1.57}, "O12": {"Vzz_1e21_V_per_m2": 8.01, "asymmetry": 0.22, "Vzz_axis": "towards a neighbouring P", "isotope": "17O", "quadrupole_coupling_size_MHz": 4.96, "highest_NQR_line_MHz": 1.47}}}, "structure": {"cell": {"a": 7.275, "b": 13.174, "c": 12.279, "beta": 125.76}, "sites": [["Ag", "4e", 0.0658, 0.2254, 0.067], ["Nd", "4e", 0.4631, 0.2167, 0.9767], ["P", "4e", 0.0078, 0.5994, 0.2548], ["P", "4e", 0.1147, 0.6142, 0.7365], ["P", "4e", 0.3418, 0.6273, 0.1949], ["P", "4e", 0.4328, 0.0888, 0.6988], ["O", "4e", 0.0778, 0.514, 0.7931], ["O", "4e", 0.0967, 0.622, 0.1654], ["O", "4e", 0.0945, 0.1428, 0.8968], ["O", "4e", 0.1937, 0.6044, 0.4015], ["O", "4e", 0.1963, 0.1647, 0.2964], ["O", "4e", 0.2141, 0.6902, 0.8462], ["O", "4e", 0.2968, 0.5795, 0.7105], ["O", "4e", 0.3259, 0.7102, 0.1068], ["O", "4e", 0.3494, 0.1597, 0.584], ["O", "4e", 0.3549, 0.5225, 0.1344], ["O", "4e", 0.365, 0.1079, 0.7904], ["O", "4e", 0.4791, 0.1321, 0.1581]], "relaxed_in": "r²SCAN", "starting_structure": "a measured one from the Crystallography Open Database"}, "ground_state": {"method": "r²SCAN", "program": "our DFT code", "energy_above_hull_meV_per_atom": 0, "magnetic_order_without_4f_moments": "none"}, "notes_on_the_results": {"notes": ["In 10²¹ V/m², Vzz comes out as +9.37 (asymmetry 0.70) at Nd. That isn't given as a value, since the 4f electrons are frozen as a round shell, which leaves out their own gradient.", "By Löwdin's projections, O1's p orbital along the axis of Vzz holds 1.48 electrons, and the two across it 1.81 each on average; O10's p orbital along the axis of Vzz holds 1.47 electrons, and the two across it 1.81 each on average; O2's p orbital along the axis of Vzz holds 1.48 electrons, and the two across it 1.81 each on average. These counts move charge from anions to cations, so they compare only between sites with like neighbours, and to about 0.03 electron. In our tests such counts followed large changes of a gradient, but not always those of about 10%."]}, "run_times": {"this_property": ["Our DFT code, r²SCAN single point with electric field gradients (72 atoms, 40 k-points): 41 s on 16 vCPUs (AMD EPYC).", "Our DFT code, r²SCAN single point (72 atoms, 40 k-points): 77 s on 16 vCPUs (AMD EPYC).", "Together these used 31 vCPU-minutes."]}}